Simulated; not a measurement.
{"property": "how strain changes a hop's barrier", "host": "zinc-blende InP", "formula": "InP", "defect": "an interstitial Pt", "symbol": "Pt_i", "method": "Plane-wave PAW DFT, in a supercell of 256 sites with one k-point away from Γ, Gaussian smearing of 0.01 eV and no symmetry, at 0 K and without vibrations, dispersion or spin–orbit coupling. The starts are the lowest form and the highest saddle of the lowest path for long-range travel that a search with elastic bands had found in r²SCAN, without strain and with an older build. r²SCAN relaxed the atoms to 0.005 eV/Å without strain, and to 0.01 at each strain of the series. The saddle, to twice those forces, came from a minimum-mode search that tested its curvature and order once but not its ends, and was mostly followed by relaxations across that mode and our own Newton steps along it. HSE06, PBEsol and DD-r²SCAN each moved the atoms again, without strain. Each method has its own lattice and elastic constants, and its cutoff's middle is 570 eV in r²SCAN, 390 eV in HSE06, 390 eV in PBEsol and 570 eV in DD-r²SCAN. DD-r²SCAN is a dielectric-dependent global hybrid on r²SCAN, whose 10.3% of exact exchange is the inverse of r²SCAN's optical permittivity. Each relaxed cell was searched for lower electronic states, with an open shell's net spin held. A strained one starts from the unstrained structure and magnetic order, so another form may come lower under strain. Dipoles come from the stress less the perfect supercell's, averaged over the defect's own symmetry. Charged formation energies have Kumagai and Oba's correction, with r²SCAN's static permittivity and its slope in the strain. Their dipoles take the band edge's own slope, in place of the program's estimated offset. A barrier is a plain difference of energies.", "known_error": "This kind missed its check against measurements. The main methods missed five measured migration volumes, all small, by 93% of their mean size on average. Only one was in a host with a gap, germanium, where r²SCAN has the right sign but over twice the size. No saddle's anisotropy was checked. A migration volume can depend on the supercell's size, mostly in oxides and Ge. In r²SCAN a larger supercell changed 13 of 77 migration volumes by over 10% and 0.5 Å³, with a median of 19% among those. Ten of them were among the 32 in oxides, and two among the five in Ge.", "definitions": "Strain and stress are positive in tension. The conventional cell's a lies along x and its b in the plane of x and y, and tensors are listed as xx, yy, zz, yz, xz and xy. The elastic dipole is minus the formation energy's slope in the strain, with the atoms' chemical potentials fixed. The relaxation volume is that energy's slope in the pressure, where 1 Å³ is 6.24 meV/GPa. It's the crystal's change of volume at a fixed number of sites. An atom's listed neighbours are only its nearest, and may leave out bonds that are over about a tenth longer. A charged defect's values depend on where its electrons go, and have the Fermi level tied to the valence band's top unless they name the conduction band. Where a strain splits either edge, dipoles and slopes take its mean. The barrier is the saddle's energy over the lowest form's, which needn't lie beside it, and leaves out the defect's formation. The migration dipole is the saddle's less the mean over the lowest form's orientations, and a positive migration volume means that pressure raises the barrier. Under biaxial strain the crystal is a film on the named plane with a free face, and under uniaxial stress a bar along the named direction with free sides, both by linear elasticity. Slopes are for the printed orientation under each equivalent plane or direction. The series takes at each sign the one that lowers the energy most, as if the defect could turn, and does so for the form and the saddle separately, so it gives the easiest copy of this hop, which needn't be enough for long-range travel. The barrier's slopes hold only while a strain splits the lowest form's orientations by less than kT.", "notes": ["This charge needn't be the stable one at a given Fermi level.", "At a biaxial strain of +2% in r²SCAN, the lowest form may have changed its form, as an atom moved 0.38 Å.", "PBEsol has no value for the saddle, since its run didn't finish.", "The series has no value for the saddle at a biaxial strain of -2%, since the search left this saddle."], "host_crystal": {"space_group": "F-43m", "a_b_c_Å": {"r²SCAN": [5.907, 5.907, 5.907], "HSE06": [5.902, 5.902, 5.902], "PBEsol": [5.878, 5.878, 5.878], "DD-r²SCAN": [5.892, 5.892, 5.892]}, "volume_per_atom_Å3": {"r²SCAN": 25.76, "HSE06": 25.7, "PBEsol": 25.39, "DD-r²SCAN": 25.57}, "bulk_modulus_GPa": {"r²SCAN": 68, "HSE06": 69, "PBEsol": 67, "DD-r²SCAN": 71}, "elastic_constants_in_r²SCAN_GPa": {"C11": 98, "C12": 53, "C44": 46}, "band_gap_eV": {"r²SCAN": 1.03, "HSE06": 1.36, "PBEsol": 0.57, "DD-r²SCAN": 1.53}, "gap_under_pressure_meV_per_GPa": {"r²SCAN": 85.4, "HSE06": 88.5, "PBEsol": 80.2, "DD-r²SCAN": 87.6}}, "lowest_form": {"charge": 1, "net_spin_μB": 1, "structure_in_r²SCAN": {"point_group_within_0.04_Å": "m", "in_words": "One Pt lies between the sites, with 1 P at 2.26 Å, 2 P at 2.54 Å, 2 In at 2.65 Å and 1 In at 2.95 Å. The largest moments, in μB, are 0.34 on P and 0.21 on Pt.", "nearest_atoms_Å": ["Pt 0.00 0.00 0.00", "P -0.76 1.99 -0.77", "P -0.72 -1.13 2.15", "P 2.16 -1.13 -0.73", "In 0.79 0.27 -2.52", "In -2.52 0.26 0.78", "In 0.70 -2.78 0.69"]}, "Bader_charges_and_volumes_in_r²SCAN": "Pt -0.51 e and 23.7 Å³; the perfect host's In +0.97 e and 21.6 Å³; the perfect host's P -0.97 e and 30.0 Å³", "elastic_dipole_eV": {"r²SCAN": [7.1, 7.9, 7.1, 1.3, 2.3, 1.3], "HSE06": [7.2, 7.9, 7.2, 1.3, 2.1, 1.3], "PBEsol": [6.3, 7.1, 6.3, 1.1, 2.4, 1.1], "DD-r²SCAN": [7.4, 8.1, 7.4, 1.4, 2.2, 1.4]}, "relaxation_volume_Å3": {"r²SCAN": 17.3, "HSE06": 17.2, "PBEsol": 15.7, "DD-r²SCAN": 17.1}, "relaxation_volume_with_the_Fermi_level_at_the_conduction_band_Å3": {"r²SCAN": 31.0, "HSE06": 31.4, "PBEsol": 28.5, "DD-r²SCAN": 31.2}}, "saddle": {"charge": 1, "net_spin_μB": 1, "structure_in_r²SCAN": {"point_group_within_0.04_Å": "m", "in_words": "One Pt lies between the sites, with 1 P at 2.33 Å, 1 In at 2.53 Å, 2 P at 2.60 Å and 3 In at 2.89 to 3.00 Å. One In has 1 P at 2.39 Å, 1 Pt at 2.53 Å and 2 P at 2.63 Å, and lies 0.85 Å from a site of In, which in the perfect crystal has 4 neighbours at a mean 2.56 Å. The host's other largest moves are P by 0.49 Å. The largest moments, in μB, are 0.29 on Pt and 0.21 on P.", "nearest_atoms_Å": ["In 0.84 -0.43 0.84", "Pt -0.84 0.43 -0.84", "P -1.28 -1.81 -1.28", "P 2.01 -2.16 2.01", "P 1.68 0.99 -1.20", "P -1.20 0.99 1.68", "In -2.81 -0.36 -2.81", "In -2.75 2.52 0.15", "In 0.15 2.52 -2.75"]}, "Bader_charges_and_volumes_in_r²SCAN": "Pt -0.44 e and 23.0 Å³; In +0.96 e and 21.8 Å³", "elastic_dipole_eV": {"r²SCAN": [7.5, 4.4, 7.5, -2.6, 3.1, -2.6], "HSE06": [7.4, 4.2, 7.4, -2.4, 3.1, -2.4], "DD-r²SCAN": [7.7, 4.3, 7.7, -2.5, 3.1, -2.5]}, "relaxation_volume_Å3": {"r²SCAN": 15.1, "HSE06": 14.7, "DD-r²SCAN": 14.7}, "relaxation_volume_with_the_Fermi_level_at_the_conduction_band_Å3": {"r²SCAN": 28.8, "HSE06": 28.9, "DD-r²SCAN": 28.8}}, "hop": {"largest_moves_between_its_ends": "Pt by (-1.6, 0.0, 1.6) Å", "barrier_eV": {"r²SCAN": 0.99, "HSE06": 1.02, "DD-r²SCAN": 1.05}, "migration_dipole_eV": {"r²SCAN": [0.1, -3.0, 0.1, -2.6, 3.1, -2.6], "HSE06": [0.0, -3.2, 0.0, -2.4, 3.1, -2.4], "DD-r²SCAN": [0.0, -3.3, 0.0, -2.5, 3.1, -2.5]}, "migration_volume_Å3": {"r²SCAN": -2.2, "HSE06": -2.5, "DD-r²SCAN": -2.4}, "slopes_of_the_barrier": {"meV_per_%_of_biaxial_strain": {"(0 0 1), (1 0 0)": {"r²SCAN": 30, "HSE06": 32, "DD-r²SCAN": 33}, "(0 1 0)": {"r²SCAN": -35, "HSE06": -35, "DD-r²SCAN": -36}}, "meV_per_%_of_strain_under_uniaxial_stress": {"[1 1 0], [0 1 1]": {"r²SCAN": 41, "HSE06": 40, "DD-r²SCAN": 42}, "[1 -1 0], [0 1 -1]": {"r²SCAN": -11, "HSE06": -8, "DD-r²SCAN": -9}, "[1 0 -1]": {"r²SCAN": 14, "HSE06": 14, "DD-r²SCAN": 14}, "[1 0 1]": {"r²SCAN": -48, "HSE06": -48, "DD-r²SCAN": -50}}}, "classical_rates_with_an_assumed_prefactor_of_1e13_per_s": {"at_400_°C": {"log10_of_hops_per_s": {"r²SCAN": 5.6, "HSE06": 5.4, "DD-r²SCAN": 5.2}, "factor_at_1_GPa_of_pressure": {"r²SCAN": 1.3, "HSE06": 1.3, "DD-r²SCAN": 1.3}, "range_of_the_methods_in_decades": 0.5}}}, "agreement_of_the_methods": "Each of the defect's volumes and slopes has 3 to 4 methods. Of the 11 that aren't close to zero, they agree on every sign, and their range is a median 5% of the largest size.", "series_in_r²SCAN": {"hydrostatic_pressure": {"volume_change_%": [-1.5, 0.0, 1.5], "pressure_GPa": [1.06, 0.0, -0.99], "lowest_form": {"mean_distance_from_Pt_to_its_1_nearest_P_Å": [2.267, 2.262, 2.259]}, "saddle": {"mean_distance_from_Pt_to_its_3_nearest_P_Å": [2.502, 2.513, 2.529]}, "barrier_eV": [0.969, 0.986, 0.998]}, "biaxial_strain_on_(0 0 1)_unless_another_is_named": {"strain_%": [-2.0, -1.0, 0.0, 1.0, 2.0], "stress_GPa": [-1.98, -0.96, 0.0, 0.9, 1.75], "volume_change_per_unit_strain": 0.91, "lowest_form": {"plane": ["(0 1 0)", "(0 1 0)", null, "(0 0 1)", "(0 0 1)"], "mean_distance_from_Pt_to_its_1_nearest_P_Å": [2.274, 2.267, 2.262, 2.27, 2.275]}, "saddle": {"plane": [null, "(0 0 1)", null, "(0 1 0)", "(0 1 0)"], "mean_distance_from_Pt_to_its_3_nearest_P_Å": [null, 2.509, 2.513, 2.52, 2.526]}, "barrier_eV": [null, 0.951, 0.986, 0.972, 0.972]}, "uniaxial_stress_along_[1 1 0]_unless_another_is_named": {"strain_%": [-1.0, 0.0, 1.0], "stress_GPa": [-0.94, 0.0, 0.91], "volume_change_per_unit_strain": 0.45, "lowest_form": {"direction": ["[1 0 -1]", null, "[1 0 1]"], "mean_distance_from_Pt_to_its_1_nearest_P_Å": [2.266, 2.262, 2.262]}, "saddle": {"direction": ["[1 1 0]", null, "[1 0 1]"], "mean_distance_from_Pt_to_its_3_nearest_P_Å": [2.504, 2.513, 2.514]}, "barrier_eV": [0.965, 0.986, 0.954]}}, "run_times": ["r²SCAN relaxation and search for lower states of the perfect supercell, in the DFT code (256 atoms): 238 s on 32 vCPUs (AMD EPYC).", "r²SCAN relaxation and search for lower states, in the DFT code (257 atoms): 1,043 s on 32 vCPUs (Intel Xeon 6975P-C).", "r²SCAN relaxations and searches for lower states under strain of the perfect supercell, in the DFT code, 6 runs (256 atoms): 348 to 792 s each on 32 vCPUs (AMD EPYC).", "r²SCAN relaxations and searches for lower states under strain, in the DFT code (257 atoms): 4,561 s on 32 vCPUs (AMD EPYC).", "r²SCAN saddle search and search for lower states, in the DFT code (257 atoms): 5,998 s on 32 vCPUs (Intel Xeon 6975P-C).", "r²SCAN saddle searches and searches for lower states under strain, in the DFT code (257 atoms): 10,708 s on 32 vCPUs (AMD EPYC).", "HSE06 relaxation and search for lower states of the perfect supercell, in the DFT code (256 atoms): 72 s on one H200.", "HSE06 relaxation and search for lower states, in the DFT code (257 atoms): 95 s on one H100.", "HSE06 saddle search and search for lower states, in the DFT code (257 atoms): 117 s on one H100.", "PBEsol relaxation and search for lower states of the perfect supercell, in the DFT code (256 atoms): 129 s on 32 vCPUs (AMD EPYC).", "PBEsol relaxation and search for lower states, in the DFT code (257 atoms): 587 s on 32 vCPUs (AMD EPYC 9755).", "PBEsol saddle search and search for lower states, in the DFT code, 2 runs (257 atoms): 1,701 to 2,186 s each on 32 vCPUs (Intel Xeon 6975P-C).", "DD-r²SCAN relaxation and search for lower states of the perfect supercell, in the DFT code (256 atoms): 119 s on one H200.", "DD-r²SCAN relaxation and search for lower states, in the DFT code (257 atoms): 227 s on one H100.", "DD-r²SCAN saddle search and search for lower states, in the DFT code (257 atoms): 217 s on one H100."]}